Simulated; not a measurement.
{"formula": "Be2TeSe", "space_group": "P-4m2", "property": "surface energy and band edges", "of": {"face": "(1 1 2)", "termination": "Be2TeSe, with Be2TeSe at 1.91 Å beneath it as cut"}, "method": {"name": "r²SCAN on a slab, with HSE06 for the band edges that are marked so", "program": "dft", "known_error": "In our tests on ten faces, ionisation energies were on average 0.4 eV off in HSE06 and 0.8 in r²SCAN, and up to 1.1 and 1.7 too low (MgO), and seven faces' affinities 0.3 and 0.4 eV off on average, and up to 0.9 and 1.2; the surface energy is untested."}, "notes": ["The band edges are the crystal's own, and leave out the face's states in the gap.", "The cut breaks 4.8 Be–Se (2.28 Å) and 4.8 Be–Te (2.41 Å) bonds per nm², for the two new faces together.", "The slab is bare and stoichiometric. A learned potential (PET-OMat) chose its cut and starting positions, from which r²SCAN relaxed it, with its middle held. A reconstruction may have been missed.", "The remaining notes are on the crystal's structure and ground state.", "The gap in r²SCAN is typically 20 to 30% too narrow, by our tests.", "With spin–orbit coupling a gap in r²SCAN is usually too narrow, so it needn't be nearer the real one than the gap without."], "structure": {"cell": {"a": 3.834, "c": 5.407}, "sites": [["Be", "2g", 0, 0.5, 0.2705], ["Te", "1a", 0, 0, 0], ["Se", "1c", 0.5, 0.5, 0.5]], "relaxed_in": "r²SCAN", "starting_structure": "a calculated one from the Open Quantum Materials Database", "slab": {"atoms": 40, "thickness_A": 19.1, "surface_cell": {"a": 5.42, "b": 7.66, "gamma": 90.0}}}, "values": {"surface_energy_J_per_m2": 0.44, "ionisation_energy_eV": 5.6, "electron_affinity_eV": 3.32, "ionisation_energy_hse06_eV": 5.86, "electron_affinity_hse06_eV": 3.24, "gap_at_face_eV": 2.16, "empty_surface_states_below_conduction_bottom_eV": 0.13, "tensile_surface_stress_averaged_over_directions_N_per_m": 0.5, "outer_atoms_move_out_from_slab_middle_A": {"Be": -0.46, "Te": 0.25, "Se": 0.0}}, "ground_state": {"method": "r²SCAN", "program": "dft", "energy_above_hull_meV_per_atom": 42, "magnetic_order": "none"}, "notes_on_the_results": {"notes": ["The values leave out spin–orbit coupling, which takes the crystal's gap from 2.29 to 2.04 eV, and can move both band edges."]}, "run_times": {"this_property": ["The learned potential PET-OMat, first guess at the structure, which DFT may not use (4 atoms): 10 s on 4 vCPUs (AMD EPYC).", "The learned potential PET-OMat, screening and relaxations of candidate slabs, 4 runs (at most 128 atoms): from 42 s (1 face) to 2.0 min (12 faces) on 16 vCPUs, summing to 4.3 min.", "r²SCAN relaxation in a fixed cell, 6 runs (cell with vacuum): from 14 s (24 atoms, 15 k-points, 4 steps) to 22 s (40 atoms, 9 k-points, 4 steps) on 16 vCPUs (Intel Xeon), summing to 1.8 min.", "r²SCAN single point, 12 runs: from 11 s (4 atoms, 168 k-points) to 76 s (24 atoms, 24 k-points, cell with vacuum) on 4 vCPUs (Intel Xeon), summing to 8.1 min.", "r²SCAN single point, 5 runs: from 9 s (32 atoms, 16 k-points, cell with vacuum) to 2.2 min (56 atoms, 72 k-points, cell with vacuum) on 16 vCPUs, summing to 4.0 min.", "r²SCAN single point with band energies, 3 runs (cell with vacuum): from 36 s (24 atoms, 24 k-points, bands at 33 k-points) to 96 s (40 atoms, 12 k-points, bands at 22 k-points) on 16 vCPUs (Intel Xeon), summing to 3.6 min.", "r²SCAN single point with band energies (4 atoms, 108 k-points, bands at 1 k-point): 6 s on 4 vCPUs (Intel Xeon).", "HSE06 single point with band energies (4 atoms, 108 k-points, bands at 1 k-point): 6 s on 16 vCPUs (AMD EPYC).", "HSE06 single point, 3 runs (cell with vacuum): from 23 s (16 atoms, 12 k-points) to 65 s (28 atoms, 6 k-points) on 16 vCPUs (Intel Xeon), summing to 2.5 min.", "Together these used 4.9 vCPU-hours.", "These runs were for 4 cuts of its faces together."]}}